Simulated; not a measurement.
{"step": "SiBrCl2* → SiBrCl* + Cl*", "face": "ZrSi₂(021)", "about": "Part of a network of reactions for the thermal atomic layer deposition of ZrSi2 on itself. The slab was cut from the crystal at rev-vdW-DF2's lattice (a = 3.698, b = 14.789, c = 3.674 Å), and is 8.9 Å thick, with its lowest 56% of atoms held and Si outermost. In rev-vdW-DF2 it had the lowest surface energy, by only 2.8%, of 36 endings of 9 low-index faces that aren't polar, each in its smallest cell, at chemical potentials midway between those of the film's equilibria with its two neighbouring solids. In rev-vdW-DF2's tests of this slab with Cl, CO and an adatom, a finer k-mesh than the energies' moved an energy of adsorption by up to 0.02 eV (1.3%), a wider cell (where the site was the same) by 0.03 eV (2.3%), and more held layers by 0.10 eV (7.1%), where the percentages are of those energies' mean size. By rev-vdW-DF2's static energies this ending would take up more Si even at the film's Si-poor limit, so a lone fragment here binds to a face that would probably be partly covered.", "method": "Plane-wave PAW DFT in our DFT code. rev-vdW-DF2 made the structures and vibrations, from starts that learned potentials proposed, and r²SCAN+rVV10, optB88-vdW and RPBE are single points on those structures. optB88-vdW is close kin to rev-vdW-DF2, so their agreement shows little, and RPBE has no dispersion, so it binds large fragments too weakly. A star marks what is adsorbed. Each fragment is alone in its cell on a clean face, where a film that grows is crowded and rough. Energies are electronic, with no zero-point energy unless they say so. The slab is Zr18Si36, with its lowest 30 atoms held, in a cell of 0.92 nm² by 25 Å, with a dipole correction. Its k-mesh is 2×2 shifted for structures and 3×3 for energies, which are extrapolated from a Gaussian smearing of 0.2 eV. Each energy had a search for lower electronic states. rev-vdW-DF2's also tested for a magnet, and the other methods have spin only where it found one. Wavenumbers are with the slab held still, so by the reduced mass the stretch of a bond to one of its atoms is too low, by up to about half where that atom is much the lighter. Reactants and products are each at their lowest found, and apart, from runs that aren't among those timed here. Atoms count as bonded within 1.22 times the sum of their covalent radii plus 0.1 Å, and hollows of different stacking aren't told apart.", "search": "The learned potential PET-MAD began 18 scans and 40 guesses with the bonds half made, and refined the lowest, which it also tried at 24 other places. Another learned potential climbed from 32 copies of the lowest tops. DFT tried 4 of the lowest paths, and a lower one may exist. Moves between sites and conformers are taken to be faster than the step. One calculator jumped between all these structures, which is the likely cause of any warning on its trajectory's energy.", "known_errors": ["Against 15 barriers of small molecules on Ru, Rh, Ir and NiAl, derived from measurements (three are those of functionals that match molecular beams, one of them RPBE), the mean absolute error was 0.41 eV (46% of the mean size) in rev-vdW-DF2, 0.50 (55%) in r²SCAN+rVV10, 0.35 (39%) in optB88-vdW and 0.16 (18%) in RPBE. On average rev-vdW-DF2 put the 7 from the gas 0.56 eV (77%) too low, the 5 splittings on the surface 0.29 eV (31%) too low and the 3 recombinations 0.28 eV (22%) too high. In rev-vdW-DF2, 29 differences between them of over 0.2 eV (0.87 on average) were 58% off, and 86% had the right sign. So rev-vdW-DF2 missed our pass mark (0.2 eV and 25%, with differences under 50% off and 85% right in sign). RPBE met it. Trends between faces are barely tested. No measured case had a halogen, a precursor or a large ligand, or was on Mo or a silicide.", "A random 162 steps were searched again on PET-MAD alone, about three times as hard and from another seed. In rev-vdW-DF2 its top was over 0.1 eV lower (about 14% of a typical barrier) in 24, and that much higher in 11. Only 10 of the lower ones were converged saddles that lead to the products, and those were at most 0.5 eV lower.", "As a test of the program alone, VASP made r²SCAN+rVV10 single points on the same structures for 1099 steps of smaller fragments without spin. Its barriers differed from our DFT code's by a mean 0.004 eV (0.6% of their mean size), and by at most 0.03."], "outcome": "The top is a saddle that was converged on DFT's forces, with a negative curvature along its mode. DFT relaxations from its two sides gave the structures before and after it. Those could stop at 0.05 eV/Å, so either may be a shelf and no true minimum.", "top_above_the_reactants_eV": {"rev-vdW-DF2": 0.22, "r²SCAN+rVV10": 0.42, "optB88-vdW": 0.29, "RPBE": 0.42, "range": "0.20 eV, 59% of their mean size (0.20 eV without RPBE)"}, "reaction_energy_eV": {"rev-vdW-DF2": -0.7, "r²SCAN+rVV10": -0.75, "optB88-vdW": -0.61, "RPBE": -0.65, "range": "0.14 eV, 21% of their mean size (0.14 eV without RPBE)", "signs": "agree"}, "rates": {"about": "By transition-state theory, at kT/h over the highest in free energy of the top and the two sides, with no tunnelling, diffusion or count of equivalent paths. Where two fragments meet, a constant is per site, and is to be multiplied by both coverages. The adsorbate's atoms vibrate harmonically on a rigid slab, with imaginary modes and those under 50 cm⁻¹ raised to that, which understates the entropy of what is loosely bound.", "°C": [200, 300, 400], "forward": {"rev-vdW-DF2_zero_point_change_to_the_top_eV": -0.03, "rev-vdW-DF2_prefactor_over_the_top_at_300_°C_per_s": "1.9e+12", "log10_rate_constant_per_s": {"rev-vdW-DF2": [10.2, 10.6, 10.9], "r²SCAN+rVV10": [8.1, 8.8, 9.4], "optB88-vdW": [9.4, 10.0, 10.3], "RPBE": [8.1, 8.9, 9.4], "range": [2.1, 1.8, 1.5], "range_without_RPBE": [2.1, 1.8, 1.5]}}, "backward": {"rev-vdW-DF2_zero_point_change_to_the_top_eV": -0.02, "rev-vdW-DF2_prefactor_over_the_top_at_300_°C_per_s": "2.6e+12", "log10_rate_constant_per_s": {"rev-vdW-DF2": [2.8, 4.5, 5.7], "r²SCAN+rVV10": [0.1, 2.3, 3.8], "optB88-vdW": [3.0, 4.6, 5.8], "RPBE": [1.2, 3.2, 4.5], "range": [2.9, 2.3, 2.0], "range_without_RPBE": [2.9, 2.3, 2.0]}}}, "in_rev-vdW-DF2": {"apart": {"SiBrCl2*": "Si to 1 Si; Br to 1 Zr", "Cl*": "Cl to 1 Si and 1 Zr", "SiBrCl*": "Si to 2 Si and 1 Zr"}, "along_the_path": {"before": {"eV_against_the_top_on_the_structures_mesh": -0.05, "parting_Cl1–Si2_Å": 2.32, "bonded": "Cl to 1 Zr; Si to 2 Si; Br to 1 Zr"}, "top": {"eV_against_the_top_on_the_structures_mesh": 0.0, "parting_Cl1–Si2_Å": 2.75, "bonded": "Cl to 1 Zr; Si to 2 Si; Br to 1 Zr"}, "after": {"eV_against_the_top_on_the_structures_mesh": -0.04, "parting_Cl1–Si2_Å": 3.32, "bonded": "Cl to 1 Zr; Si to 2 Si; Br to 1 Zr"}}, "at_the_top": {"bonds_to_the_slab_Å": {"Cl1–Zr(s)": [2.58], "Si2–Si(s)": [2.41, 2.44], "Br4–Zr(s)": [2.91]}, "own_bonds_Å": {"Si2–Cl3": 2.08, "Si2–Br4": 2.48}, "bader_charge_e": -0.79, "bader_charges_e": {"Cl1": -0.63, "Si2": 1.11, "Cl3": -0.72, "Br4": -0.55}, "work_function_eV": {"clean": 4.95, "with_it": 5.42}, "d_band_centre_of_the_bonded_atoms_when_clean_eV": 1.3, "largest_move_of_a_slab_atom_Å": 0.25, "wavenumbers_cm-1": "42i 58 70 75 97 104 111 147 193 243 266 497", "structure_Å": "Cl1 0.00 0.00 1.65; Si2 0.38 -2.66 1.08; Cl3 1.40 -3.16 2.82; Br4 -1.94 -2.92 1.90; Zr(s) -0.43 0.16 -0.89; Si(s) -0.06 -4.40 -0.52; Si(s) 1.85 -1.52 -0.50; Zr(s) -2.46 -2.87 -0.96"}}, "run_times": ["a search for a fragment's poses with the learned potential PET-MAD (58 atoms): 229 s on 16 vCPUs (AMD EPYC).", "a search for a step's saddles with the learned potential PET-MAD (58 atoms): 617 s on 16 vCPUs (AMD EPYC).", "rev-vdW-DF2 search for a saddle and its ends in our DFT code, with the learned potential PET-MAD choosing the steps, 2 runs (58 atoms): 121 to 506 s each on 16 vCPUs (AMD EPYC, Intel Xeon).", "rev-vdW-DF2 relaxation of a slab in our DFT code (54 atoms): 18 s on 16 vCPUs (AMD EPYC).", "rev-vdW-DF2 single point on a slab in our DFT code, with a search for lower electronic states, 3 runs (54 to 58 atoms): 11 to 141 s each on 16 vCPUs (AMD EPYC, Intel Xeon).", "r²SCAN+rVV10 single point on a slab in our DFT code, with a search for lower electronic states, 2 runs (54 to 58 atoms): 105 to 161 s each on 16 vCPUs (Intel Xeon).", "optB88-vdW single point on a slab in our DFT code, with a search for lower electronic states, 2 runs (54 to 58 atoms): 19 to 50 s each on 16 vCPUs (AMD EPYC, Intel Xeon).", "RPBE single point on a slab in our DFT code, with a search for lower electronic states, 2 runs (54 to 58 atoms): 16 s each on 16 vCPUs (AMD EPYC).", "searches for saddles and their ends with a learned potential, and not DFT (58 atoms): 17 s on one shared H100.", "rev-vdW-DF2 force constants of an adsorbate by finite differences in our DFT code (58 atoms): 168 s on 16 vCPUs (AMD EPYC)."]}